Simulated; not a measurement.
{"formula": "Ti4VN4", "space_group": "I4/m", "property": "orbital make-up of the electronic states", "method": {"name": "r²SCAN, with Löwdin's projections of the states", "program": "our DFT code", "known_error": "In our tests on 61 crystals, our DFT code and VASP agreed within 0.05 eV on a centre and 1 point on a share nine times in ten, but another choice of orbitals often changes a share by 10 to 60% of itself, and typically moves a centre by 0.1 eV, or by 0.3 for an early metal's d and 0.7 for a metal's p."}, "notes": ["Our DFT code projects the states on free atoms' orbitals, made orthogonal by Löwdin's method, and our own script averages over energy, so counts and shares are approximate.", "A shell's centre is the mean energy of the middle 80% of its filled states, over all its element's atoms, and its marks are the means around their 10% and 90% points. Its count includes its share of the bonds, so a formally empty shell has one too.", "What a shell has below the lowest energy that is counted, as in the 2s bands of N, O and F, is left out, so its count can be short.", "Energies are from the Fermi level, and states are counted down to −12 eV. A shell may have gaps between its marks, so its centre is a mean and needn't be a level. Weight in a distant band can pull a mark far out, and the centre too.", "Densities of states are of both spins, and are converged to about 5%, except beside narrow peaks and in dips. Those at the Fermi level are averaged over about 0.1 eV, so beside a steep edge they take in its tail.", "The rest of the states lies in shells that aren't named, such as most elements' outer s, or in no orbital, as between the atoms. Most metals' empty p shells aren't projected on, so their neighbours' counts and shares take in part of that weight.", "The remaining notes are on the crystal's structure and ground state.", "r²SCAN can give a metal moments that are too large, or that the real one lacks, and can choose the wrong order."], "values": {"filled_shells": {"Ti 3d": {"electrons_per_atom": 2.6, "centre_eV": -3.63, "lower_mark_eV": -6.7, "upper_mark_eV": -0.6}, "V 3d": {"electrons_per_atom": 3.7, "centre_eV": -2.12, "lower_mark_eV": -5.9, "upper_mark_eV": -0.4}, "N 2p": {"electrons_per_atom": 4.2, "centre_eV": -5.69, "lower_mark_eV": -7.2, "upper_mark_eV": -4.2}}, "states_at_the_fermi_level_per_eV_per_atom": 0.35, "mean_states_per_eV_per_atom_in_ranges_from_the_fermi_level": {"−1.5 to 0 eV": 0.39, "−0.3 to 0 eV": 0.3, "0 to 0.3 eV": 0.44, "0 to 1.5 eV": 0.65}, "shares_at_the_fermi_level_percent": {"Ti 3d": 64, "V 3d": 23, "N 2p": 10, "the rest": 3}, "states_at_the_fermi_level_per_eV_per_atom_of_its_element": {"Ti 3d": 0.5, "V 3d": 0.73, "N 2p": 0.079}}, "structure": {"cell": {"a": 6.623, "c": 4.227}, "sites": [["Ti", "8h", 0.1902, 0.3905, 0], ["V", "2a", 0, 0, 0], ["N", "8h", 0.1007, 0.7, 0]], "relaxed_in": "r²SCAN", "starting_structure": "a calculated one from the Alexandria database"}, "ground_state": {"method": "r²SCAN", "program": "our DFT code", "energy_above_hull_meV_per_atom": 25, "magnetic_order": "ferromagnetic"}, "notes_on_the_results": {"notes": ["Within 1.5 eV of the Fermi level the density of states, per eV and atom and averaged over about 0.1 eV, is highest (1.03) at +1.45 eV. Within 1.5 eV of the Fermi level it is lowest (0.28) at the lower end of that range."]}, "run_times": {"this_property": ["Our DFT code, r²SCAN single point with density of states (9 atoms, 10×10×10 k-mesh, 18×18×18 k-mesh for the density of states, spin-polarised): 47 s on 16 vCPUs (AMD EPYC)."]}}